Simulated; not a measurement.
{"property": "XPS core-level shifts at a defect", "host": "hafnon, HfSiO₄", "formula": "HfSiO4", "space_group": "I4_1/amd", "defect": "B on a site of Si next to Ti on a site of Hf", "symbol": "B_Si–Ti_Hf(-1)", "charge": -1, "series": ["Core-level shifts of B in hafnon, HfSiO₄", "Core-level shifts of Ti in hafnon, HfSiO₄", "Core-level shifts of the host's atoms around a guest on a site of Si next to Ti on a site of Hf in hafnon, HfSiO₄"], "method": "Every value is calculated by DFT, and not measured, in the plane-wave PAW program VASP 6.6.1. The cell has 180 sites, on a lattice from r²SCAN in our DFT code, with one mean-value k-point, a cutoff of 410 eV and the PAW files B_GW, Hf_sv_GW, O, Si_GW and Ti_sv. The start is the lowest state of this charge in an earlier search of many sites, shapes and spins, in r²SCAN and HSE06. Its relaxation is in the meta-GGA r²SCAN, as a closed shell. That state's bonds, charges and core levels are used to choose at most three atoms, within 5.5 Å of the defect. On that structure, r²SCAN, the screened hybrid HSE06 and the GGA PBEsol give each one's binding energy as the difference of two total energies (ΔSCF), without and with a whole core hole. Its electron leaves the cell, the valence electrons relax, and the atoms and the other core electrons are held. The hole has no spin, and there is no spin–orbit coupling. Such an energy holds a constant of the PAW file, so only its shift is given, from a reference in the same supercell. Our own code aligns each cell with the perfect one by its far atoms' core levels, and takes out the potential of a charged defect's images, as Kumagai and Oba's point charges (Phys. Rev. B 89, 195205) in the crystal's calculated static permittivity. Bader charges are from critic2, with the smooth valence density summed in the whole density's basins, so they can differ from all-electron ones. The warm-ups start from neutral atoms' density, which in a charged cell draws a harmless warning from VASP's mixer (BRMIX).", "definitions": "A positive shift is to a higher binding energy. It's that between two peaks of one sample, with one Fermi level, in the limit of few defects. A defect that moves the Fermi level also moves all the peaks together, which isn't counted. A charged defect's own potential is counted, with no screening by free carriers or by a nearby defect of the other sign. The initial-state part is from the Kohn–Sham core level in the ground state, and the screening part is the rest, which is negative where the electrons screen the hole better than at the reference. The final state is the one that an SCF with a closed shell reached, and there are no satellites, widths or intensities. Few atoms lie beside a dilute defect, so a shift doesn't show that its peak could be seen. A small v is a vacancy.", "lab_check": "This method missed its lab check, whose mark was a mean miss of 25%. On 36 shifts of a host's atom with one or two known bonds changed, r²SCAN's mean miss was 0.63 eV, or 56% of the measured shifts' mean size (59% in HSE06 and 52% in PBEsol). Of the 34 that were measured at 0.3 eV or more, it gave 33 the right sign and 1 almost no shift, but it gave the smaller shift of Si–H in silicon the wrong sign. All are lines of O, C, Si, Ge or As, so no metal's line was checked, and none was measured at a lone defect in a bulk crystal. They are of the same bond at a surface, at an interface or in a film, where its strain, screening and charge differ. Our shift was too large in 13 of the 14 where our defect was charged (mostly O–H), and too small in 15 of the 22 where it was neutral. On 6 shifts between two forms of a guest, mostly in heavily doped or implanted samples, r²SCAN's mean miss was 2.55 eV (89%), with every sign right. Most of that miss is from two shifts in SiO₂ between forms of opposite charge, which it made about 2.5 times too large.", "known_error": "In our tests in r²SCAN, a cell about twice as large moved 35 shifts at 16 charged defects by a mean 0.02 eV (1.5% of their mean size) and at most 0.08, and 12 shifts at 6 neutral ones by a mean 0.04 eV (6%) and at most 0.15, at a deep defect in silicon. A cutoff of 600 eV with harder PAW files for the light elements moved 20 shifts by a mean 0.01 eV (0.7%). Like atoms' core levels in the perfect cells differ by up to 0.04 eV, and mostly by under 0.01, so a shift of under 0.1 eV means little. Searching 61 defects again, with three times the random moves, found a lower state at 7 of their 183 stable charges (4%).", "notes": ["In our test on one pair of gas molecules, the frozen core of this PAW file for B made the B 1s shift 7% larger than all-electron ΔSCF's in PySCF."], "lines": [{"line": "B 1s", "atom": "B1", "which": "the defect's own B", "neighbours_in_r²SCAN": "4 O at 1.48 to 1.52 Å", "Bader_charge_in_r²SCAN_e": 2.38, "against": "the line of B_Si(-1) in the same crystal", "shift_eV": {"r²SCAN": 0.11, "HSE06": 0.13, "PBEsol": 0.09}, "agreement_between_methods": "The three methods don't settle the sign, as at least one is within 0.1 eV of zero. They span 0.04 eV, or 36% of their mean size.", "parts_in_r²SCAN_eV": {"initial_state": 0.13, "screening": -0.02}, "alignment_and_images_included_in_r²SCAN_eV": -0.03, "reference_sites_in_r²SCAN": [{"neighbours": "4 O at 1.51 Å", "Bader_charge_e": 2.38}]}, {"line": "Ti 2p", "atom": "Ti2", "which": "the defect's own Ti", "neighbours_in_r²SCAN": "8 O at 2.00 to 2.65 Å", "Bader_charge_in_r²SCAN_e": 2.38, "against": "the line of Ti_Hf(0) in the same crystal", "shift_eV": {"r²SCAN": -0.56, "HSE06": -0.54, "PBEsol": -0.55}, "agreement_between_methods": "The three methods agree on the sign. They span 0.02 eV, or 4% of their mean size.", "parts_in_r²SCAN_eV": {"initial_state": -0.66, "screening": 0.1}, "alignment_and_images_included_in_r²SCAN_eV": -0.32, "reference_sites_in_r²SCAN": [{"neighbours": "8 O at 2.04 to 2.23 Å", "Bader_charge_e": 2.4}]}, {"line": "O 1s", "atom": "O5", "which": "the O whose bonds the defect changes most, or one of several such, which is on or near a site of its own, 1.5 Å from the nearest part of the defect", "neighbours_in_r²SCAN": "1 B at 1.52 Å, 1 Ti at 2.00 Å and 1 Hf at 2.15 Å", "Bader_charge_in_r²SCAN_e": -1.33, "against": "the line of O in the perfect crystal", "shift_eV": {"r²SCAN": -0.85, "HSE06": -0.82, "PBEsol": -0.8}, "agreement_between_methods": "The three methods agree on the sign. They span 0.05 eV, or 6% of their mean size.", "parts_in_r²SCAN_eV": {"initial_state": -0.28, "screening": -0.57}, "alignment_and_images_included_in_r²SCAN_eV": -0.36, "reference_sites_in_r²SCAN": [{"neighbours": "1 Si at 1.62 Å and 2 Hf at 2.12 to 2.26 Å", "Bader_charge_e": -1.48}]}], "structure_in_r²SCAN": {"shape": "One B lies on a 4-fold site of Si, with 4 O at 1.48 to 1.52 Å. One Ti lies 0.35 Å from an 8-fold site of Hf, with 8 O at 2.00 to 2.65 Å. Those two atoms are 2.69 Å apart.", "largest_force_eV_per_Å": 0.03, "triplet_above_the_closed_shell_at_this_structure_and_k_point_eV": 3.57, "nearest_and_most_shifted_atoms": {"columns": "atom, x, y and z (Å from the defect's middle), Bader charge (e), and initial-state shift (eV; B 1s, Hf 4f, O 1s, Si 2p and Ti 2p) from its own site in the perfect crystal, or for one of the defect's own atoms from its reference", "rows": ["B1 0.000 0.000 1.346 +2.38 +0.13", "Ti2 0.000 0.000 -1.346 +2.38 -0.66", "O3 0.002 1.141 2.292 -1.43 -0.73", "O4 -0.002 -1.141 2.292 -1.43 -0.73", "O5 1.117 0.000 0.318 -1.33 -0.28", "O6 -1.117 0.000 0.318 -1.33 -0.27", "O7 0.003 2.012 -1.270 -1.45 -0.18", "O8 -0.003 -2.012 -1.270 -1.45 -0.18", "O9 -1.974 0.005 -2.020 -1.45 -0.12", "O10 1.974 -0.004 -2.020 -1.45 -0.12", "O11 0.000 1.262 -3.677 -1.48 -0.83", "O12 0.000 -1.262 -3.677 -1.48 -0.83", "Hf13 0.000 0.000 4.173 +2.73 -0.41", "O14 2.092 -0.003 3.872 -1.48 -0.28", "O15 -2.092 0.003 3.872 -1.48 -0.28", "Si16 0.000 0.000 -4.665 +3.19 -0.61", "Hf17 0.000 3.241 -3.198 +2.73 -0.37", "Hf18 0.000 -3.241 -3.198 +2.73 -0.37"]}, "references": {"B_Si(-1)": "One B lies on a 4-fold site of Si, with 4 O at 1.51 Å.", "Ti_Hf(0)": "One Ti lies on an 8-fold site of Hf, with 8 O at 2.04 to 2.23 Å."}, "primitive_cell_Å": ["3.2906 3.2906 2.9854", "-3.2906 -3.2906 2.9854", "3.2906 -3.2906 -2.9854"], "supercell_matrix": [[3, 1, 1], [-1, 0, 2], [-2, -3, -2]], "nearest_image_Å": 13.7}, "run_times": ["r²SCAN relaxation in VASP, with core levels and a triplet's single point, 3 runs (180 atoms): 1,153 to 1,878 s each on 16 vCPUs (AMD EPYC, Intel Xeon).", "r²SCAN relaxation of the perfect cell in VASP, with core levels (180 atoms): 632 s on 16 vCPUs (AMD EPYC).", "r²SCAN single point in VASP, and its Bader charges in critic2, 4 runs (180 atoms): 389 to 880 s each on 16 vCPUs (AMD EPYC, Intel Xeon).", "r²SCAN single points without a core hole and with each, in VASP, from a semilocal warm-up, 4 runs (180 atoms): 571 to 2,977 s each on 16 vCPUs (AMD EPYC, Intel Xeon).", "HSE06 single point without a core hole, in VASP, from a semilocal warm-up, 4 runs (180 atoms): 2,207 to 2,858 s each on 16 vCPUs (AMD EPYC, Intel Xeon).", "HSE06 single point with a core hole, in VASP, from a semilocal warm-up, 6 runs (180 atoms): 2,041 to 19,270 s each on 16 vCPUs (AMD EPYC).", "PBEsol single points without a core hole and with each, in VASP, from a semilocal warm-up, 4 runs (180 atoms): 551 to 916 s each on 16 vCPUs (AMD EPYC, Intel Xeon).", "PBEsol single point without a core hole, in VASP, from a semilocal warm-up (180 atoms): 259 s on 16 vCPUs (AMD EPYC)."]}